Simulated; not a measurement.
{"property": "XPS core-level shifts at a defect", "host": "Hf₀.₅Zr₀.₅O₂ in hafnia's polar orthorhombic form, with Hf and Zr in alternate (001) planes", "formula": "HfZrO4", "space_group": "Pc", "defect": "a vacancy of O next to an interstitial H", "symbol": "v_O–H_i(-1)", "charge": -1, "series": ["Core-level shifts of the host's atoms around an interstitial guest next to a vacancy of O in Hf₀.₅Zr₀.₅O₂ in hafnia's polar orthorhombic form, with Hf and Zr in alternate (001) planes"], "method": "Every value is calculated by DFT, and not measured, in the plane-wave PAW program VASP 6.6.1. The cell has 144 sites, on a lattice from r²SCAN in our DFT code, with one mean-value k-point, a cutoff of 410 eV and the PAW files H, Hf_sv_GW, O and Zr_sv. The start is the lowest state of this charge in an earlier search of many sites, shapes and spins, in r²SCAN and HSE06. Its relaxation is in the meta-GGA r²SCAN, as a closed shell. That state's bonds, charges and core levels are used to choose at most three atoms, within 5.5 Å of the defect. On that structure, r²SCAN, the screened hybrid HSE06 and the GGA PBEsol give each one's binding energy as the difference of two total energies (ΔSCF), without and with a whole core hole. Its electron leaves the cell, the valence electrons relax, and the atoms and the other core electrons are held. The hole has no spin, and there is no spin–orbit coupling. Such an energy holds a constant of the PAW file, so only its shift is given, from a reference in the same supercell. Our own code aligns each cell with the perfect one by its far atoms' core levels, and takes out the potential of a charged defect's images, as Kumagai and Oba's point charges (Phys. Rev. B 89, 195205) in the crystal's calculated static permittivity. Bader charges are from critic2, with the smooth valence density summed in the whole density's basins, so they can differ from all-electron ones. The warm-ups start from neutral atoms' density, which in a charged cell draws a harmless warning from VASP's mixer (BRMIX).", "definitions": "A positive shift is to a higher binding energy. It's that between two peaks of one sample, with one Fermi level, in the limit of few defects. A defect that moves the Fermi level also moves all the peaks together, which isn't counted. A charged defect's own potential is counted, with no screening by free carriers or by a nearby defect of the other sign. The initial-state part is from the Kohn–Sham core level in the ground state, and the screening part is the rest, which is negative where the electrons screen the hole better than at the reference. The final state is the one that an SCF with a closed shell reached, and there are no satellites, widths or intensities. Few atoms lie beside a dilute defect, so a shift doesn't show that its peak could be seen. A small v is a vacancy.", "lab_check": "This method missed its lab check, whose mark was a mean miss of 25%. On 36 shifts of a host's atom with one or two known bonds changed, r²SCAN's mean miss was 0.63 eV, or 56% of the measured shifts' mean size (59% in HSE06 and 52% in PBEsol). Of the 34 that were measured at 0.3 eV or more, it gave 33 the right sign and 1 almost no shift, but it gave the smaller shift of Si–H in silicon the wrong sign. All are lines of O, C, Si, Ge or As, so no metal's line was checked, and none was measured at a lone defect in a bulk crystal. They are of the same bond at a surface, at an interface or in a film, where its strain, screening and charge differ. Our shift was too large in 13 of the 14 where our defect was charged (mostly O–H), and too small in 15 of the 22 where it was neutral. On 6 shifts between two forms of a guest, mostly in heavily doped or implanted samples, r²SCAN's mean miss was 2.55 eV (89%), with every sign right. Most of that miss is from two shifts in SiO₂ between forms of opposite charge, which it made about 2.5 times too large.", "known_error": "In our tests in r²SCAN, a cell about twice as large moved 35 shifts at 16 charged defects by a mean 0.02 eV (1.5% of their mean size) and at most 0.08, and 12 shifts at 6 neutral ones by a mean 0.04 eV (6%) and at most 0.15, at a deep defect in silicon. A cutoff of 600 eV with harder PAW files for the light elements moved 20 shifts by a mean 0.01 eV (0.7%). Like atoms' core levels in the perfect cells differ by up to 0.04 eV, and mostly by under 0.01, so a shift of under 0.1 eV means little. Searching 61 defects again, with three times the random moves, found a lower state at 7 of their 183 stable charges (4%).", "notes": ["H has no core level.", "In our tests on a few gas molecules, this PAW file for Hf, with its frozen core, made Hf 4f shifts from the HfO₂ molecule's line about 0.3 eV (19%) larger than all-electron ΔSCF's in PySCF."], "lines": [{"line": "Zr 3d", "atom": "Zr3", "which": "the Zr whose bonds the defect changes most, or one of several such, which is on or near a site of its own, 2.0 Å from the nearest part of the defect", "neighbours_in_r²SCAN": "1 H at 2.08 Å and 6 O at 2.13 to 2.26 Å", "Bader_charge_in_r²SCAN_e": 2.31, "against": "the line of Zr in the perfect crystal", "shift_eV": {"r²SCAN": -1.63, "HSE06": -1.86, "PBEsol": -1.45}, "agreement_between_methods": "The three methods agree on the sign. They span 0.41 eV, or 25% of their mean size.", "parts_in_r²SCAN_eV": {"initial_state": -0.8, "screening": -0.83}, "alignment_and_images_included_in_r²SCAN_eV": -0.16, "reference_sites_in_r²SCAN": [{"neighbours": "7 O at 2.04 to 2.26 Å", "Bader_charge_e": 2.67}]}, {"line": "O 1s", "atom": "O19", "which": "of the O at and around the defect, the one with the largest initial-state shift, which is on or near a site of its own, 4.2 Å from the nearest part of the defect", "neighbours_in_r²SCAN": "1 Hf at 2.10 Å and 2 Zr at 2.14 to 2.15 Å", "Bader_charge_in_r²SCAN_e": -1.33, "against": "the line of O on the same kind of site in the perfect crystal", "shift_eV": {"r²SCAN": -0.43, "HSE06": -0.44, "PBEsol": -0.4}, "shift_from_the_mean_line_of_all_its_sites_eV": {"r²SCAN": -0.65, "HSE06": -0.68, "PBEsol": -0.62}, "agreement_between_methods": "The three methods agree on the sign. They span 0.04 eV, or 9% of their mean size.", "parts_in_r²SCAN_eV": {"initial_state": -0.32, "screening": -0.11}, "alignment_and_images_included_in_r²SCAN_eV": -0.15, "reference_sites_in_r²SCAN": [{"share": 0.25, "neighbours": "2 Hf at 2.12 to 2.24 Å and 2 Zr at 2.15 to 2.26 Å", "Bader_charge_e": -1.34, "shift_from_the_mean_eV": 0.21}, {"share": 0.25, "neighbours": "2 Hf at 2.13 to 2.25 Å and 2 Zr at 2.13 to 2.26 Å", "Bader_charge_e": -1.34, "shift_from_the_mean_eV": 0.23}, {"share": 0.25, "neighbours": "2 Hf at 2.04 to 2.13 Å and 1 Zr at 2.17 Å", "Bader_charge_e": -1.32, "shift_from_the_mean_eV": -0.22}, {"is_this_atom's": true, "share": 0.25, "neighbours": "2 Zr at 2.04 to 2.16 Å and 1 Hf at 2.13 Å", "Bader_charge_e": -1.32, "shift_from_the_mean_eV": -0.22}]}, {"line": "Hf 4f", "atom": "Hf2", "which": "the Hf whose bonds the defect changes most, or one of several such, which is on or near a site of its own, 2.0 Å from the nearest part of the defect", "neighbours_in_r²SCAN": "1 H at 1.98 Å and 6 O at 2.06 to 2.23 Å", "Bader_charge_in_r²SCAN_e": 2.57, "against": "the line of Hf in the perfect crystal", "shift_eV": {"r²SCAN": -0.69, "HSE06": -0.68, "PBEsol": -0.68}, "agreement_between_methods": "The three methods agree on the sign. They span 0.01 eV, or 1% of their mean size.", "parts_in_r²SCAN_eV": {"initial_state": -0.36, "screening": -0.33}, "alignment_and_images_included_in_r²SCAN_eV": -0.16, "reference_sites_in_r²SCAN": [{"neighbours": "7 O at 2.04 to 2.25 Å", "Bader_charge_e": 2.66}]}], "structure_in_r²SCAN": {"shape": "One H lies between the sites, with 1 Hf at 1.98 Å, 2 Zr at 2.08 to 2.16 Å and 1 O at 2.36 Å. A 4-fold site of O is empty, 0.85 Å from the H. The empty site of O is of kind 2 of 4, which has 2 Hf at 2.13 to 2.25 Å and 2 Zr at 2.13 to 2.26 Å in the perfect crystal.", "largest_force_eV_per_Å": 0.03, "triplet_above_the_closed_shell_at_this_structure_and_k_point_eV": 0.78, "nearest_and_most_shifted_atoms": {"columns": "atom, x, y and z (Å from the defect's middle), Bader charge (e), and initial-state shift (eV; Hf 4f, O 1s and Zr 3d) from its own site in the perfect crystal, or for one of the defect's own atoms from its reference", "rows": ["H1 0.272 0.290 -0.152 -0.64 –", "Hf2 1.398 0.749 1.414 +2.57 -0.36", "Zr3 -1.586 0.591 -1.042 +2.31 -0.80", "Zr4 0.877 -1.601 -1.013 +2.34 -0.83", "Hf5 -1.410 -1.689 1.366 +2.24 -0.66", "O6 -0.090 -0.273 2.508 -1.37 -0.10", "O7 -0.094 -0.307 -2.410 -1.35 -0.12", "O8 2.410 -0.697 0.198 -1.35 -0.21", "O9 0.481 2.488 0.805 -1.32 -0.21", "O10 0.398 -2.627 0.762 -1.34 +0.04", "O11 -2.955 -0.678 0.201 -1.35 -0.05", "O12 -2.126 1.635 0.772 -1.33 -0.06", "O13 1.872 1.724 -1.896 -1.32 -0.18", "O14 -0.767 2.398 -1.824 -1.33 -0.32", "O15 3.078 1.740 0.667 -1.33 -0.02", "Zr16 0.983 3.371 -1.114 +2.66 -0.16", "O17 -0.775 -2.765 -1.980 -1.32 -0.28", "O18 -2.705 -0.726 -2.389 -1.34 -0.25", "O19 1.815 -3.348 -1.835 -1.33 -0.32"]}, "primitive_cell_Å": ["0.0000 5.0511 0.0000", "-0.0077 0.0000 5.0781", "5.2654 0.0000 -0.0080"], "supercell_matrix": [[-2, 1, -1], [1, -2, -1], [-1, -2, 1]], "nearest_image_Å": 12.5}, "run_times": ["r²SCAN relaxation in VASP, with core levels and a triplet's single point (144 atoms): 1,298 s on 16 vCPUs (AMD EPYC).", "r²SCAN relaxation of the perfect cell in VASP, with core levels (144 atoms): 748 s on 16 vCPUs (AMD EPYC).", "r²SCAN single point in VASP, and its Bader charges in critic2, 2 runs (144 atoms): 215 to 243 s each on 16 vCPUs (AMD EPYC).", "r²SCAN single points without a core hole and with each, in VASP, from a semilocal warm-up, 4 runs (144 atoms): 438 to 1,295 s each on 16 vCPUs (AMD EPYC, Intel Xeon).", "HSE06 single point without a core hole, in VASP, from a semilocal warm-up, 2 runs (144 atoms): 1,276 to 1,717 s each on 16 vCPUs (AMD EPYC).", "HSE06 single point with a core hole, in VASP, from a semilocal warm-up, 9 runs (144 atoms): 953 to 1,578 s each on 16 vCPUs (AMD EPYC, Intel Xeon).", "PBEsol single points without a core hole and with each, in VASP, from a semilocal warm-up, 4 runs (144 atoms): 208 to 577 s each on 16 vCPUs (AMD EPYC, Intel Xeon).", "PBEsol single point without a core hole, in VASP, from a semilocal warm-up (144 atoms): 122 s on 16 vCPUs (AMD EPYC)."]}